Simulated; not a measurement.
{"formula": "Cs3In(SO4)3", "space_group": "R3c", "property": "electric field gradients and quadrupole couplings", "method": {"name": "r²SCAN", "program": "dft", "known_error": "In our tests on 74 crystals, 83 quadrupole couplings of various elements lay typically 10% from the measured ones, and within 25% four times in five, though small ones can be far off."}, "notes": ["The gradients are for atoms at rest. Vzz is the tensor's principal value of largest size. A coupling is the size of eQVzz/h, for the isotope's tabulated quadrupole moment Q (Stone, IAEA, INDC(NDS)-0833, 2021). A site's number counts its element's sites in the structure's order.", "Spin–orbit coupling is left out, which can move the gradients at and beside In. In our tests it moved some heavy elements' by next to nothing, and Bi's in Bi₂Se₃ by over half.", "The remaining notes are on the crystal's structure and ground state.", "The gap in r²SCAN is typically 20 to 30% too narrow, by our tests."], "caution": "Some of these results are doubtful; see the notes after them.", "values": {"sites": {"Cs": {"Vzz_1e21_V_per_m2": 5.23, "asymmetry": 0.96, "isotope": "133Cs", "quadrupole_coupling_size_MHz": 0.433, "highest_NQR_line_MHz": 0.084}, "In": {"Vzz_1e21_V_per_m2": -0.3, "asymmetry": 0.0, "Vzz_axis": "along c", "isotope": "115In", "quadrupole_coupling_size_MHz": 5.66, "highest_NQR_line_MHz": 0.943}, "S": {"Vzz_1e21_V_per_m2": 3.03, "asymmetry": 0.97, "isotope": "33S", "quadrupole_coupling_size_MHz": 5.08, "highest_NQR_line_MHz": 2.91}, "O1": {"Vzz_1e21_V_per_m2": 13.1, "asymmetry": 0.07, "isotope": "17O", "quadrupole_coupling_size_MHz": 8.1, "highest_NQR_line_MHz": 2.43}, "O2": {"Vzz_1e21_V_per_m2": 14.5, "asymmetry": 0.2, "isotope": "17O", "quadrupole_coupling_size_MHz": 8.99, "highest_NQR_line_MHz": 2.68}, "O3": {"Vzz_1e21_V_per_m2": 15.1, "asymmetry": 0.21, "isotope": "17O", "quadrupole_coupling_size_MHz": 9.36, "highest_NQR_line_MHz": 2.79}, "O4": {"Vzz_1e21_V_per_m2": 13.0, "asymmetry": 0.05, "isotope": "17O", "quadrupole_coupling_size_MHz": 8.02, "highest_NQR_line_MHz": 2.4}}}, "structure": {"cell": {"a": 16.143, "c": 9.21}, "sites": [["Cs", "18b", 0.028, 0.4462, 0], ["In", "6a", 0, 0, 0.229], ["S", "18b", 0.17, 0.0284, 0.971], ["O", "18b", 0.0198, 0.2456, 0.9881], ["O", "18b", 0.0298, 0.1196, 0.8666], ["O", "18b", 0.1268, 0.0286, 0.1154], ["O", "18b", 0.2068, 0.4383, 0.0864]], "relaxed_in": "r²SCAN", "starting_structure": "a guess, made by putting other elements into another crystal's structure, and relaxing or resizing it with learned potentials"}, "ground_state": {"method": "r²SCAN", "program": "dft", "energy_above_hull_meV_per_atom": 0, "magnetic_order": "none"}, "notes_on_the_results": {"notes": ["By Löwdin's projections, In's p orbital along the axis of Vzz holds 0.36 electrons, and the two across it 0.37 each on average. These counts move charge from anions to cations, so they compare only between sites with like neighbours, and to about 0.03 electron. In our tests an imbalance of under 0.2 electron followed the gradient poorly.", "Where the asymmetry is near 1, Vzz's sign and axis say little.", "The remaining notes are on the crystal's structure and ground state.", "The crystal's relaxation moved far from the starting structure."]}, "run_times": {"this_property": ["r²SCAN single point with electric field gradients (38 atoms, 4×4×4 k-mesh): 49 s on 16 vCPUs (Intel Xeon).", "r²SCAN single point (38 atoms, 4×4×4 k-mesh): 13 s on 16 vCPUs (AMD EPYC).", "Together these used 17 vCPU-minutes."]}}